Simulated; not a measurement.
{"formula": "V2WIr5", "space_group": "Pbam", "property": "electric field gradients and quadrupole couplings", "method": {"name": "r²SCAN", "program": "dft", "known_error": "These runs use's own PAW data, which differ from the ground state's."}, "notes": ["The gradients are for atoms at rest. Vzz is the tensor's principal value of largest size. A coupling is the size of eQVzz/h, for the isotope's tabulated quadrupole moment Q (Stone, IAEA, INDC(NDS)-0833, 2021). A site's number counts its element's sites in the structure's order.", "Spin–orbit coupling is left out, which can move the gradients at and beside W and Ir. In our tests it moved some heavy elements' by next to nothing, and Bi's in Bi₂Se₃ by over half.", "We haven't compared a gradient at W with measurement, so the known error doesn't cover it."], "caution": "Some of these results are doubtful; see the notes after them.", "structure": {"cell": {"a": 5.423, "b": 10.851, "c": 3.829}, "sites": [["V", "4g", 0.2378, 0.3716, 0], ["W", "2b", 0, 0, 0.5], ["Ir", "2d", 0, 0.5, 0.5], ["Ir", "4g", 0.2458, 0.1244, 0], ["Ir", "4h", 0.0069, 0.7507, 0.5]], "relaxed_in": "r²SCAN", "starting_structure": "a calculated one from the Alexandria database"}, "values": {"sites": {"V": {"Vzz_1e21_V_per_m2": 0.53, "asymmetry": 0.41, "isotope": "51V", "quadrupole_coupling_size_MHz": 0.661, "highest_NQR_line_MHz": 0.139}, "W": {"Vzz_1e21_V_per_m2": -4.84, "asymmetry": 0.86}, "Ir1": {"Vzz_1e21_V_per_m2": 8.23, "asymmetry": 0.45, "Vzz_axis": "at 51° to its shortest bond (to V)", "isotope": "191Ir", "quadrupole_coupling_size_MHz": 162, "highest_NQR_line_MHz": 84.0}, "Ir2": {"Vzz_1e21_V_per_m2": 3.65, "asymmetry": 0.86, "Vzz_axis": "at 41° to its shortest bond (to V)", "isotope": "191Ir", "quadrupole_coupling_size_MHz": 72.1, "highest_NQR_line_MHz": 40.2}, "Ir3": {"Vzz_1e21_V_per_m2": -4.55, "asymmetry": 0.7, "Vzz_axis": "at 71° to its shortest bond (to V)", "isotope": "191Ir", "quadrupole_coupling_size_MHz": 89.7, "highest_NQR_line_MHz": 48.4}}}, "ground_state": {"method": "r²SCAN", "program": "dft", "energy_above_hull_meV_per_atom": 61, "magnetic_order": "none"}, "notes_on_the_results": {"notes": ["By Löwdin's projections in the DFT code, Ir1's d orbitals hold 7.90 electrons, and dxy + dx²−y² − (dxz + dyz)/2 − dz² is +0.03, with z along the axis of Vzz; Ir2's d orbitals hold 7.90 electrons, and dxy + dx²−y² − (dxz + dyz)/2 − dz² is 0.00, with z along the axis of Vzz; Ir3's d orbitals hold 7.89 electrons, and dxy + dx²−y² − (dxz + dyz)/2 − dz² is 0.00, with z along the axis of Vzz. These counts move charge from anions to cations, so they compare only between sites with like neighbours, and to about 0.03 electron. A positive imbalance makes Vzz more positive, but uneven p orbitals, which aren't counted, often outweigh it.", "The gradient at Ir1, Ir2 and Ir3 is less sure than the known error says.", "At V and W, a coarser mesh of k-points may change the gradient by up to a quarter, or by 0.04 × 10²¹ V/m² where it is small.", "Where the asymmetry is near 1, Vzz's sign and axis say little."]}, "run_times": {"this_property": ["r²SCAN single point with electric field gradients (16 atoms, 840 k-points): 2.0 min on 4 vCPUs (Intel Xeon).", "r²SCAN single point with electric field gradients on a coarser k-mesh as a check (16 atoms, 420 k-points): 2.5 min on 4 vCPUs (Intel Xeon).", "r²SCAN single point (16 atoms, 420 k-points): 28 s on 16 vCPUs (Intel Xeon).", "Together these used 26 vCPU-minutes."]}}